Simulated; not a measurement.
{"material": "amorphous Si₀.₈Sc₀.₂O₁.₉ on Si", "family": "amorphous insulators on silicon, germanium and other cubic channels", "design": {"channel": "Si", "host": "Si", "guest": "Sc", "share": 0.2, "nitrogen": 0}, "what": "one periodic stack of amorphous Si₀.₈Sc₀.₂O₁.₉ and Si(001), with two interfaces", "formula": "Sc8O92Si120", "method": "A stack is periodic, with two abrupt interfaces on Si(001), and has no native oxide, interlayer, hydrogen or fixed charge. The insulator has just enough extra anions to take the electrons of the faces' cut bonds. The insulator was melted and quenched between the faces by the learned potential PET-MAD, with every mass set to 25 u, under restraints that keep the channel whole, its back bonds free of anions, the anions apart and the film unpolarised. Then r²SCAN relaxed it for up to about eight steps at one k-point, with the channel's inner planes held, and lined up the two sides by the potentials at their atoms. The insulator's edges are medians over 6 cells of the glass alone, which PET-MAD quenched and r²SCAN relaxed. They are from PBE0 with 1/ε∞ of exact exchange, in one snapshot of PET-MAD's zero-point and 300 K vibrations. The channel's edges are HSE06's at r²SCAN's lattice, with the valence edge raised as spin–orbit coupling raises r²SCAN's. The code is our DFT code, but for the channel's lattice and spin–orbit shift and the glass's ε∞, which are VASP's.", "check_against_measurements": {"summary": "This method failed its check, against internal photoemission from one group on 12 channels and photoemission from seven groups on silicon. Between channels, a change in the insulator's conduction edge over the channel's valence edge was 0.68 eV off (root mean square), where 0.5 was allowed and predicting no change gives 0.70. A change of insulator was 0.69 eV off for electrons, against 0.64, and 0.87 for holes, against 0.92. Without silica, both were about twice as far off as predicting no change. Against internal photoemission, the conduction edges of insulators other than silica lay 0.5 eV too low on silicon, on average, and 0.5 eV too high on germanium. Barriers for holes were 0.7 eV too high on average, and Al₂O₃'s and HfO₂'s on silicon 0.9 to 2.3 eV too high. Nine of the alloy channels weren't compared, SiGe among them. The channel's gap, which the barrier for electrons subtracts, is unchecked, as are the density, the permittivity and the bonds.", "properties": {}}, "caveats": ["The potential feels no long-range field, and it sets where the ions near the interface end up, and so the interface's dipole. Melting eight pairs again in r²SCAN moved their mean barriers by up to 0.7 eV, and the standard errors leave that out.", "A stack has a gap if r²SCAN gives it over 0.3 eV at its one k-point. The others are averaged in, and the mean is unsound if they are the majority.", "By our own rule, a cell is partly crystallised if its cations' strongest Bragg peak is over half a perfect crystal's. Glassy ones have 0.15 to 0.4 of it, and some lie between.", "The hybrid's gaps of these glasses can miss those of real films by about 2 eV either way. Silica's is 9.9 eV against a measured 8.9 (Afanas'ev and Stesmans, 2000)."], "against_photoemission": "This very pair wasn't compared. In the check's SiO₂ on Si, the insulator's conduction edge over the channel's valence edge is 0.11 eV below the median of 3 series of measurements (whose values span 0.2 eV), and the barrier for holes is 1.13 eV above the median of 5 series of measurements (whose values span 0.5 eV). This design may miss by another amount.", "this_stack": {"electron_barrier_ev": 2.98, "hole_barrier_ev": 4.956, "r2scan_gap_at_one_k_point_ev": 1.091}, "mean_of_all_stacks": {"electron_barrier_ev": 2.913, "hole_barrier_ev": 5.023, "percent_with_a_gap": 100.0}, "partly_crystallised": false, "strongest_bragg_peak_of_the_cations": 0.192, "mean_atom_of_the_channel_faces": {"bonds_to_insulator_anions": 2.0, "bonds_to_insulator_cations": 0.0, "bonds_along_the_face": 0.0, "share_with_under_four_bonds": 0.0}, "largest_force_left_ev_angstrom": 0.122, "quench_ps": 13.8, "structure_from_learned_potential": {"lattice_angstrom": [[10.88, 0.0, 0.0], [0.0, 10.88, 0.0], [0.0, 0.0, 30.901]], "sites_fractional": [["Si", 0.0093, 0.0346, 0.4413], ["Si", 0.2354, 0.2247, 0.4478], ["Si", 0.9755, 0.4876, 0.4283], ["Si", 0.275, 0.7711, 0.4423], ["Si", 0.4849, 0.9777, 0.4447], ["Si", 0.7579, 0.2926, 0.4422], ["Si", 0.5439, 0.5399, 0.4431], ["Si", 0.7345, 0.7497, 0.4267], ["Si", 0.1343, 0.3709, 0.3988], ["Si", 0.3757, 0.1223, 0.4007], ["Si", 0.1229, 0.8802, 0.4009], ["Si", 0.3813, 0.6278, 0.3999], ["Si", 0.6232, 0.3883, 0.395], ["Si", 0.8613, 0.1353, 0.4001], ["Si", 0.6088, 0.8817, 0.3906], ["Si", 0.8702, 0.6282, 0.3868], ["Si", 0.9997, 0.2505, 0.3541], ["Si", 0.2494, 0.0024, 0.3541], ["Si", 0.0064, 0.7569, 0.3517], ["Si", 0.2543, 0.5009, 0.3547], ["Si", 0.4976, 0.2502, 0.3548], ["Si", 0.7483, 0.0038, 0.3529], ["Si", 0.4953, 0.7461, 0.3501], ["Si", 0.7468, 0.4981, 0.3479], ["Si", 0.125, 0.125, 0.3081], ["Si", 0.375, 0.375, 0.3081], ["Si", 0.125, 0.625, 0.3081], ["Si", 0.375, 0.875, 0.3081], ["Si", 0.625, 0.125, 0.3081], ["Si", 0.875, 0.375, 0.3081], ["Si", 0.625, 0.625, 0.3081], ["Si", 0.875, 0.875, 0.3081], ["Si", 0.0, 0.0, 0.2641], ["Si", 0.25, 0.25, 0.2641], ["Si", 0.0, 0.5, 0.2641], ["Si", 0.25, 0.75, 0.2641], ["Si", 0.5, 0.0, 0.2641], ["Si", 0.75, 0.25, 0.2641], ["Si", 0.5, 0.5, 0.2641], ["Si", 0.75, 0.75, 0.2641], ["Si", 0.125, 0.375, 0.22], ["Si", 0.375, 0.125, 0.22], ["Si", 0.125, 0.875, 0.22], ["Si", 0.375, 0.625, 0.22], ["Si", 0.625, 0.375, 0.22], ["Si", 0.875, 0.125, 0.22], ["Si", 0.625, 0.875, 0.22], ["Si", 0.875, 0.625, 0.22], ["Si", 0.0, 0.25, 0.176], ["Si", 0.25, 0.0, 0.176], ["Si", 0.0, 0.75, 0.176], ["Si", 0.25, 0.5, 0.176], ["Si", 0.5, 0.25, 0.176], ["Si", 0.75, 0.0, 0.176], ["Si", 0.5, 0.75, 0.176], ["Si", 0.75, 0.5, 0.176], ["Si", 0.125, 0.125, 0.132], ["Si", 0.375, 0.375, 0.132], ["Si", 0.125, 0.625, 0.132], ["Si", 0.375, 0.875, 0.132], ["Si", 0.625, 0.125, 0.132], ["Si", 0.875, 0.375, 0.132], ["Si", 0.625, 0.625, 0.132], ["Si", 0.875, 0.875, 0.132], ["Si", 0.0054, 0.9949, 0.0868], ["Si", 0.2498, 0.2509, 0.0872], ["Si", 0.0026, 0.4981, 0.0857], ["Si", 0.2599, 0.7405, 0.0864], ["Si", 0.5021, 0.9976, 0.0909], ["Si", 0.7651, 0.2371, 0.0908], ["Si", 0.5032, 0.4984, 0.0865], ["Si", 0.7544, 0.7439, 0.0867], ["Si", 0.1338, 0.3763, 0.0398], ["Si", 0.379, 0.121, 0.0475], ["Si", 0.1338, 0.8683, 0.0443], ["Si", 0.3865, 0.619, 0.0365], ["Si", 0.6423, 0.3657, 0.0516], ["Si", 0.8848, 0.119, 0.0413], ["Si", 0.6255, 0.8747, 0.0477], ["Si", 0.8753, 0.619, 0.0391], ["Si", 0.9888, 0.2682, 0.9979], ["Si", 0.2793, 0.9786, 0.0031], ["Si", 0.0332, 0.7225, 0.0006], ["Si", 0.2402, 0.5139, 0.99], ["Si", 0.5359, 0.2225, 0.0113], ["Si", 0.7309, 0.0109, 0.0024], ["Si", 0.4918, 0.7797, 0.9978], ["Si", 0.7697, 0.4589, 0.0], ["O", 0.1979, 0.4045, 0.6687], ["O", 0.6278, 0.1179, 0.991], ["Sc", 0.7548, 0.6645, 0.5678], ["O", 0.3313, 0.0799, 0.8456], ["Si", 0.9662, 0.1154, 0.5402], ["Si", 0.6827, 0.1933, 0.8686], ["O", 0.8683, 0.6958, 0.8106], ["O", 0.0122, 0.4459, 0.7292], ["O", 0.2417, 0.5535, 0.6053], ["O", 0.0386, 0.5868, 0.6653], ["Si", 0.8017, 0.3136, 0.6514], ["Si", 0.9969, 0.7537, 0.9037], ["O", 0.5146, 0.0116, 0.6851], ["Si", 0.1747, 0.1562, 0.9301], ["Si", 0.8913, 0.3685, 0.7439], ["O", 0.7408, 0.514, 0.8486], ["Si", 0.1916, 0.036, 0.8429], ["O", 0.8948, 0.6463, 0.8941], ["O", 0.4809, 0.4313, 0.9045], ["Si", 0.0468, 0.1567, 0.7633], ["O", 0.9431, 0.2586, 0.7745], ["O", 0.8792, 0.3877, 0.4534], ["Si", 0.6314, 0.4041, 0.5207], ["O", 0.9947, 0.7821, 0.9548], ["Si", 0.4064, 0.3904, 0.8054], ["O", 0.1807, 0.8254, 0.6142], ["O", 0.9265, 0.9592, 0.6599], ["O", 0.5707, 0.0348, 0.479], ["O", 0.4998, 0.1783, 0.6213], ["Si", 0.6498, 0.9521, 0.6739], ["Si", 0.0813, 0.6673, 0.5016], ["O", 0.521, 0.931, 0.8763], ["O", 0.0457, 0.6149, 0.5479], ["O", 0.1904, 0.6689, 0.8038], ["O", 0.0839, 0.0933, 0.8099], ["O", 0.1318, 0.711, 0.8866], ["O", 0.6601, 0.3449, 0.6411], ["Si", 0.2237, 0.7483, 0.8473], ["Sc", 0.6575, 0.8662, 0.9146], ["O", 0.2692, 0.4768, 0.9389], ["O", 0.8887, 0.821, 0.7342], ["O", 0.3681, 0.7331, 0.8556], ["Sc", 0.6512, 0.6417, 0.7187], ["O", 0.8033, 0.8172, 0.5385], ["Si", 0.8119, 0.8061, 0.7807], ["O", 0.381, 0.27, 0.7756], ["O", 0.1112, 0.1413, 0.546], ["O", 0.1859, 0.8912, 0.8356], ["O", 0.3628, 0.1946, 0.693], ["O", 0.0216, 0.8028, 0.4969], ["O", 0.4949, 0.3071, 0.9702], ["O", 0.6818, 0.7428, 0.8639], ["O", 0.5299, 0.479, 0.4914], ["O", 0.7479, 0.4944, 0.5351], ["O", 0.0988, 0.3782, 0.5239], ["Si", 0.8921, 0.5646, 0.6517], ["Si", 0.5359, 0.3217, 0.6132], ["Sc", 0.3965, 0.9081, 0.7389], ["O", 0.6686, 0.2792, 0.9106], ["O", 0.8921, 0.2393, 0.5337], ["O", 0.8802, 0.3655, 0.9835], ["Si", 0.3043, 0.1861, 0.7417], ["O", 0.7961, 0.5809, 0.6898], ["Sc", 0.5198, 0.7827, 0.8256], ["O", 0.764, 0.0752, 0.879], ["O", 0.4235, 0.4047, 0.63], ["O", 0.5137, 0.6101, 0.6806], ["O", 0.8477, 0.1846, 0.632], ["O", 0.6481, 0.6482, 0.4524], ["O", 0.421, 0.7952, 0.6265], ["Si", 0.3368, 0.3879, 0.9031], ["O", 0.2813, 0.253, 0.9165], ["O", 0.3238, 0.0167, 0.6322], ["Si", 0.4735, 0.0327, 0.8416], ["O", 0.3989, 0.7356, 0.7654], ["O", 0.2874, 0.8541, 0.6934], ["O", 0.9846, 0.0514, 0.7341], ["O", 0.885, 0.4247, 0.6313], ["O", 0.3787, 0.8764, 0.9867], ["Sc", 0.9112, 0.018, 0.8492], ["O", 0.2988, 0.0463, 0.7569], ["Si", 0.2961, 0.8695, 0.6419], ["O", 0.0567, 0.2192, 0.9533], ["Si", 0.7039, 0.409, 0.8145], ["O", 0.6096, 0.6664, 0.6019], ["O", 0.888, 0.6602, 0.6122], ["O", 0.2806, 0.251, 0.4978], ["Si", 0.7975, 0.6498, 0.8546], ["O", 0.4946, 0.9519, 0.7976], ["O", 0.1216, 0.0858, 0.8868], ["Sc", 0.1051, 0.6682, 0.6063], ["O", 0.0073, 0.5655, 0.4724], ["O", 0.5657, 0.3463, 0.5625], ["O", 0.3751, 0.8747, 0.4577], ["O", 0.948, 0.8756, 0.8806], ["O", 0.1329, 0.6173, 0.9868], ["O", 0.6267, 0.8032, 0.6752], ["Si", 0.1883, 0.2714, 0.54], ["O", 0.2192, 0.6891, 0.4832], ["Si", 0.8871, 0.8644, 0.5009], ["Si", 0.2899, 0.6307, 0.767], ["O", 0.2103, 0.596, 0.724], ["O", 0.1154, 0.1326, 0.4537], ["O", 0.6764, 0.4776, 0.9581], ["O", 0.7791, 0.4403, 0.7694], ["O", 0.2472, 0.3093, 0.5865], ["O", 0.7077, 0.9889, 0.6272], ["O", 0.16, 0.2286, 0.7412], ["O", 0.8226, 0.9387, 0.8026], ["O", 0.6877, 0.2979, 0.4889], ["Si", 0.4196, 0.1048, 0.6563], ["O", 0.9412, 0.0145, 0.4958], ["O", 0.9133, 0.0227, 0.5769], ["O", 0.3238, 0.3899, 0.8499], ["O", 0.7489, 0.2765, 0.8313], ["O", 0.5665, 0.758, 0.9537], ["O", 0.6701, 0.7562, 0.7706], ["Si", 0.8915, 0.9564, 0.7115], ["O", 0.7448, 0.9974, 0.711], ["O", 0.8259, 0.3061, 0.7027], ["O", 0.7645, 0.9409, 0.9586], ["O", 0.5494, 0.1584, 0.8483], ["O", 0.363, 0.5063, 0.7777], ["O", 0.2299, 0.0492, 0.96], ["Sc", 0.9294, 0.4148, 0.5227], ["Si", 0.1223, 0.5014, 0.6989], ["Si", 0.5317, 0.7104, 0.6427], ["O", 0.8199, 0.8451, 0.4549], ["Si", 0.8502, 0.0382, 0.6239], ["O", 0.5559, 0.4106, 0.8086], ["Si", 0.276, 0.4199, 0.6222], ["Si", 0.5852, 0.3773, 0.9361]]}, "structure_after_r2scan": {"lattice_angstrom": [[10.88, 0.0, 0.0], [0.0, 10.88, 0.0], [0.0, 0.0, 30.901]], "sites_fractional": [["Si", 0.016, 0.031, 0.4392], ["Si", 0.2226, 0.237, 0.4478], ["Si", 0.975, 0.4857, 0.4288], ["Si", 0.278, 0.7763, 0.4406], ["Si", 0.4813, 0.9846, 0.444], ["Si", 0.7529, 0.2873, 0.4403], ["Si", 0.5404, 0.5404, 0.442], ["Si", 0.7219, 0.755, 0.4264], ["Si", 0.1274, 0.3722, 0.3963], ["Si", 0.3701, 0.1309, 0.403], ["Si", 0.1268, 0.8808, 0.3991], ["Si", 0.3791, 0.628, 0.3992], ["Si", 0.621, 0.389, 0.3943], ["Si", 0.8586, 0.1282, 0.4009], ["Si", 0.6001, 0.8853, 0.3893], ["Si", 0.8692, 0.6344, 0.3909], ["Si", 0.9957, 0.2463, 0.3534], ["Si", 0.2517, 0.0069, 0.3539], ["Si", 0.0056, 0.7562, 0.352], ["Si", 0.2533, 0.501, 0.3536], ["Si", 0.4953, 0.2501, 0.3546], ["Si", 0.7465, 0.0005, 0.3522], ["Si", 0.494, 0.7446, 0.3492], ["Si", 0.7503, 0.5016, 0.3491], ["Si", 0.125, 0.125, 0.3081], ["Si", 0.375, 0.375, 0.3081], ["Si", 0.125, 0.625, 0.3081], ["Si", 0.375, 0.875, 0.3081], ["Si", 0.625, 0.125, 0.3081], ["Si", 0.875, 0.375, 0.3081], ["Si", 0.625, 0.625, 0.3081], ["Si", 0.875, 0.875, 0.3081], ["Si", 0.0, 0.0, 0.2641], ["Si", 0.25, 0.25, 0.2641], ["Si", 0.0, 0.5, 0.2641], ["Si", 0.25, 0.75, 0.2641], ["Si", 0.5, 0.0, 0.2641], ["Si", 0.75, 0.25, 0.2641], ["Si", 0.5, 0.5, 0.2641], ["Si", 0.75, 0.75, 0.2641], ["Si", 0.125, 0.375, 0.22], ["Si", 0.375, 0.125, 0.22], ["Si", 0.125, 0.875, 0.22], ["Si", 0.375, 0.625, 0.22], ["Si", 0.625, 0.375, 0.22], ["Si", 0.875, 0.125, 0.22], ["Si", 0.625, 0.875, 0.22], ["Si", 0.875, 0.625, 0.22], ["Si", 0.0, 0.25, 0.176], ["Si", 0.25, 0.0, 0.176], ["Si", 0.0, 0.75, 0.176], ["Si", 0.25, 0.5, 0.176], ["Si", 0.5, 0.25, 0.176], ["Si", 0.75, 0.0, 0.176], ["Si", 0.5, 0.75, 0.176], ["Si", 0.75, 0.5, 0.176], ["Si", 0.125, 0.125, 0.132], ["Si", 0.375, 0.375, 0.132], ["Si", 0.125, 0.625, 0.132], ["Si", 0.375, 0.875, 0.132], ["Si", 0.625, 0.125, 0.132], ["Si", 0.875, 0.375, 0.132], ["Si", 0.625, 0.625, 0.132], ["Si", 0.875, 0.875, 0.132], ["Si", 0.0045, 0.9955, 0.087], ["Si", 0.2485, 0.2514, 0.0876], ["Si", 0.0015, 0.4987, 0.0859], ["Si", 0.2581, 0.7415, 0.0863], ["Si", 0.5014, 0.9976, 0.091], ["Si", 0.7647, 0.2373, 0.091], ["Si", 0.502, 0.4993, 0.0869], ["Si", 0.7532, 0.7447, 0.0871], ["Si", 0.1315, 0.3758, 0.0402], ["Si", 0.3748, 0.1202, 0.048], ["Si", 0.1303, 0.8682, 0.0439], ["Si", 0.3845, 0.6193, 0.0365], ["Si", 0.6394, 0.3653, 0.0528], ["Si", 0.8825, 0.118, 0.0412], ["Si", 0.6236, 0.8731, 0.0479], ["Si", 0.8721, 0.6192, 0.0393], ["Si", 0.9862, 0.268, 0.999], ["Si", 0.2766, 0.9779, 0.0034], ["Si", 0.029, 0.722, 0.0005], ["Si", 0.2359, 0.5147, 0.9915], ["Si", 0.5325, 0.2211, 0.0132], ["Si", 0.727, 0.0105, 0.0033], ["Si", 0.489, 0.78, 0.9985], ["Si", 0.7673, 0.457, 0.0013], ["O", 0.197, 0.402, 0.6693], ["O", 0.6229, 0.117, 0.9923], ["Sc", 0.7618, 0.6605, 0.5667], ["O", 0.3248, 0.081, 0.845], ["Si", 0.975, 0.0974, 0.5367], ["Si", 0.6759, 0.1889, 0.8715], ["O", 0.8558, 0.6965, 0.8092], ["O", 0.0084, 0.4361, 0.7293], ["O", 0.2382, 0.5521, 0.6061], ["O", 0.0375, 0.5858, 0.6676], ["Si", 0.8006, 0.3103, 0.6515], ["Si", 0.9889, 0.7541, 0.9036], ["O", 0.513, 0.0177, 0.6834], ["Si", 0.1695, 0.1555, 0.9308], ["Si", 0.888, 0.3579, 0.7443], ["O", 0.7323, 0.514, 0.8482], ["Si", 0.1864, 0.0322, 0.8439], ["O", 0.8853, 0.649, 0.893], ["O", 0.479, 0.4266, 0.9056], ["Si", 0.0437, 0.1462, 0.7626], ["O", 0.9384, 0.2456, 0.7742], ["O", 0.8757, 0.3825, 0.4502], ["Si", 0.6267, 0.4032, 0.5196], ["O", 0.9864, 0.7813, 0.9547], ["Si", 0.4044, 0.3884, 0.807], ["O", 0.1758, 0.827, 0.6171], ["O", 0.9214, 0.9566, 0.6581], ["O", 0.5665, 0.043, 0.4784], ["O", 0.492, 0.181, 0.6203], ["Si", 0.6475, 0.9606, 0.6708], ["Si", 0.0812, 0.6611, 0.4967], ["O", 0.508, 0.9295, 0.878], ["O", 0.0538, 0.6536, 0.5463], ["O", 0.1849, 0.6638, 0.8055], ["O", 0.0795, 0.0822, 0.8092], ["O", 0.1234, 0.7075, 0.8875], ["O", 0.6595, 0.3399, 0.6397], ["Si", 0.2181, 0.7429, 0.849], ["Sc", 0.6514, 0.8682, 0.9154], ["O", 0.2682, 0.4756, 0.9407], ["O", 0.8761, 0.8192, 0.7325], ["O", 0.3618, 0.7243, 0.858], ["Sc", 0.6465, 0.6535, 0.715], ["O", 0.8233, 0.8076, 0.5383], ["Si", 0.8009, 0.8076, 0.7794], ["O", 0.3698, 0.274, 0.7757], ["O", 0.1143, 0.1377, 0.5475], ["O", 0.187, 0.8871, 0.8378], ["O", 0.3609, 0.1997, 0.6932], ["O", 0.9942, 0.7664, 0.4755], ["O", 0.4896, 0.3079, 0.9727], ["O", 0.673, 0.7441, 0.8632], ["O", 0.5264, 0.4779, 0.4907], ["O", 0.7466, 0.4882, 0.5356], ["O", 0.0667, 0.3786, 0.5449], ["Si", 0.8917, 0.5635, 0.6535], ["Si", 0.5327, 0.3225, 0.6125], ["Sc", 0.4009, 0.9065, 0.7391], ["O", 0.6634, 0.2716, 0.9143], ["O", 0.8937, 0.2097, 0.5216], ["O", 0.8782, 0.3655, 0.9843], ["Si", 0.3009, 0.1856, 0.7413], ["O", 0.7933, 0.582, 0.6909], ["Sc", 0.5093, 0.7809, 0.8276], ["O", 0.7515, 0.0656, 0.8803], ["O", 0.4247, 0.4091, 0.631], ["O", 0.5098, 0.622, 0.6769], ["O", 0.8537, 0.1859, 0.6302], ["O", 0.6408, 0.6508, 0.4531], ["O", 0.4204, 0.8047, 0.6217], ["Si", 0.3339, 0.3863, 0.9047], ["O", 0.2767, 0.2518, 0.9175], ["O", 0.3152, 0.021, 0.6339], ["Si", 0.4667, 0.0323, 0.8429], ["O", 0.3898, 0.7382, 0.7674], ["O", 0.2999, 0.8479, 0.6925], ["O", 0.9839, 0.0415, 0.7327], ["O", 0.8839, 0.4236, 0.634], ["O", 0.3779, 0.8785, 0.9867], ["Sc", 0.9009, 0.0184, 0.8488], ["O", 0.3015, 0.045, 0.7553], ["Si", 0.2961, 0.872, 0.6414], ["O", 0.0521, 0.2191, 0.9539], ["Si", 0.7021, 0.4019, 0.8161], ["O", 0.6129, 0.6732, 0.599], ["O", 0.8888, 0.6561, 0.6131], ["O", 0.2506, 0.2822, 0.4981], ["Si", 0.7877, 0.6507, 0.8537], ["O", 0.4911, 0.9516, 0.7992], ["O", 0.1166, 0.0872, 0.8868], ["Sc", 0.1029, 0.6698, 0.6062], ["O", 0.0269, 0.531, 0.4768], ["O", 0.5607, 0.3468, 0.5617], ["O", 0.3766, 0.8771, 0.4584], ["O", 0.9453, 0.8767, 0.8793], ["O", 0.1292, 0.6184, 0.9858], ["O", 0.6257, 0.8115, 0.6713], ["Si", 0.1741, 0.2779, 0.5448], ["O", 0.2183, 0.6945, 0.4806], ["Si", 0.8859, 0.8505, 0.4953], ["Si", 0.2869, 0.6281, 0.7692], ["O", 0.209, 0.5847, 0.7269], ["O", 0.1127, 0.1341, 0.4554], ["O", 0.6737, 0.4754, 0.9593], ["O", 0.7806, 0.4283, 0.7718], ["O", 0.2532, 0.3058, 0.5884], ["O", 0.7059, 0.9984, 0.6245], ["O", 0.1549, 0.2208, 0.7407], ["O", 0.8149, 0.9399, 0.8014], ["O", 0.6911, 0.2989, 0.489], ["Si", 0.4139, 0.1092, 0.6561], ["O", 0.9634, 0.9898, 0.4945], ["O", 0.9168, 0.0174, 0.5757], ["O", 0.3211, 0.389, 0.8514], ["O", 0.749, 0.2726, 0.8359], ["O", 0.5626, 0.7581, 0.9539], ["O", 0.6586, 0.7611, 0.7689], ["Si", 0.8856, 0.9538, 0.7094], ["O", 0.7415, 0.0021, 0.7088], ["O", 0.8187, 0.2989, 0.7031], ["O", 0.759, 0.9416, 0.959], ["O", 0.5427, 0.158, 0.8503], ["O", 0.3714, 0.5123, 0.7818], ["O", 0.2245, 0.0473, 0.9603], ["Sc", 0.9098, 0.3881, 0.5187], ["Si", 0.1192, 0.4958, 0.6999], ["Si", 0.5303, 0.7197, 0.6383], ["O", 0.7882, 0.8602, 0.4568], ["Si", 0.8512, 0.0393, 0.6214], ["O", 0.5546, 0.3959, 0.8098], ["Si", 0.2759, 0.4199, 0.6231], ["Si", 0.5814, 0.3744, 0.9382]]}, "definitions": "The barrier for holes is the channel's valence edge less the insulator's, and that for electrons is the insulator's conduction edge less the channel's. By our own rule, the glass's valence edge passes over one filled level for every 20 anions, which in oxides usually puts it 0.2 to 0.7 eV under the highest, and with nitrogen can put it further. Its conduction edge passes over up to as many empty levels that are spread over fewer than ten atoms.", "run_times": ["r²SCAN and HSE06 on the channel's crystal in our DFT code (8 atoms): 26 s on 16 vCPUs (Intel Xeon).", "melt, quench and vibrations of the glass with PET-MAD, 6 runs (116 atoms): 1,742 to 3,213 s each on 4 vCPUs (AMD EPYC, Intel Xeon).", "r²SCAN relaxation of the glass in our DFT code, 6 runs (116 atoms): 104 to 599 s each on 16 vCPUs (AMD EPYC, Intel Xeon).", "levels of the glass in our DFT code, once with HSE06 and twice with dielectric-dependent PBE0, 6 runs (116 atoms): 260 to 508 s each on 16 vCPUs (AMD EPYC, Intel Xeon).", "melt and quench of the insulator on the channel with PET-MAD, 10 runs (220 atoms): 577 to 1,751 s each on 16 vCPUs (AMD EPYC, Intel Xeon).", "r²SCAN relaxation of the stack in our DFT code, 10 runs (220 atoms): 93 to 541 s each on 16 vCPUs (AMD EPYC, Intel Xeon)."]}